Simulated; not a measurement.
{"formula": "Ba2InTiSe5", "space_group": "Cmc2_1", "property": "magnetic ground state among collinear orders", "method": {"name": "r²SCAN+rVV10", "program": "dft", "known_error": "On insulators without a U in our tests, it told rightly whether a magnet has a net moment or is an antiferromagnet in 124 of 135, missed measured ordered moments by 0.4 μB on average, and gave an order to 9 of 22 that really have none. Its competing phases and elements may have used any of our builds. Put on one zero, their energies agreed within 0.13 meV per atom in nine of ten, but about one magnetic run in fifty ended in another state."}, "notes": ["The moments are spins alone, and a site's is that within a sphere whose radius is about 0.4 of its atom's shortest bond.", "A label such as Se4 counts that element's sites, in the structure's order.", "Without a U, the gap in r²SCAN+rVV10 of a compound with moments on an open d shell can be several times too narrow."], "caution": "Some of these results are doubtful; see the notes after them.", "values": {"magnetic_order": "antiferromagnetic", "kind_of_order_is_decided_in_this_method": false, "net_moment_μB_per_formula_unit": 0.0, "site_moments_μB": {"Ti": [0.85, -0.85], "Se4": [0.04, -0.04]}, "list_of_orders": [{"order": "spins opposed in none of the Ti–Ti pairs at 4.20 Å, all at 7.00 Å and all at 9.45 Å", "energy_meV_per_magnetic_atom": -1.0}, {"order": "the ground state's order (spins opposed in none of the Ti–Ti pairs at 4.20 Å, all at 7.00 Å and none at 9.45 Å)", "energy_meV_per_magnetic_atom": -0.9}, {"order": "spins opposed in none of the Ti–Ti pairs at 4.20 Å, half at 7.00 Å and all at 9.45 Å", "energy_meV_per_magnetic_atom": -0.5}, {"order": "spins opposed in none of the Ti–Ti pairs at 4.20 Å, half at 7.00 Å and none at 9.45 Å", "energy_meV_per_magnetic_atom": -0.5}, {"order": "parallel spins", "energy_meV_per_magnetic_atom": 0}, {"order": "spins opposed in all of the Ti–Ti pairs at 4.20 Å, half at 7.00 Å and half at 9.45 Å", "energy_meV_per_magnetic_atom": 23}]}, "structure": {"cell": {"a": 4.195, "b": 18.437, "c": 13.104}, "sites": [["Ba", "4a", 0, 0.1204, 0], ["Ba", "4a", 0, 0.1379, 0.3834], ["In", "4a", 0, 0.4454, 0.2468], ["Ti", "4a", 0, 0.2149, 0.67], ["Se", "4a", 0, 0.0556, 0.6317], ["Se", "4a", 0, 0.2913, 0.0462], ["Se", "4a", 0, 0.3085, 0.3093], ["Se", "4a", 0, 0.3485, 0.6873], ["Se", "4a", 0, 0.4945, 0.9192]], "relaxed_in": "r²SCAN+rVV10", "starting_structure": "a calculated one from the Alexandria database"}, "ground_state": {"method": "r²SCAN+rVV10", "program": "dft", "energy_above_hull_meV_per_atom": 31}, "notes_on_the_results": {"notes": ["By their coarse meshes of k-points, the list's energies can be several meV off.", "The magnetic order is undecided, since the lowest states are too close to rank with confidence. One of them has a net moment of 1.0 μB per formula unit, and the values are for another. Spins are parallel out to 4.20 Å, and opposed in all of the Ti–Ti pairs at 7.00 Å and in none at 8.39 Å. The spins form alternating (001) layers, 6.6 Å apart.", "This is the lowest state found from nine collinear starts. The list's distances and energies, per Ti, are from rougher runs with fewer k-points, on the structure relaxed from parallel spins. With the full k-points, and relaxed only where that promised a gain, this state lies 0.9 meV per Ti below parallel spins. Relaxing this order promised next to no gain, so its structure is the one to which the parallel start relaxed. The order that is lowest in the list has no final run to set against this one, so the pattern of the opposed spins is in doubt. The list leaves out further states, from +0.1 up."]}}